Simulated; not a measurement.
{"formula": "Mg3V4(PO4)6", "space_group": "P-1", "property": "magnetic ground state among collinear orders", "method": {"name": "r²SCAN+U (U = 1 eV on V)", "program": "dft", "known_error": "On oxides and halides with a U in our tests, it told rightly whether a magnet has a net moment or is an antiferromagnet in 158 of 184, missed measured ordered moments by 0.3 μB on average, and gave an order to 10 of 11 that really have none. Its competing phases and elements may have used one too. Put on one zero, their energies agreed within 0.13 meV per atom in nine of ten, but about one magnetic run in fifty ended in another state."}, "notes": ["The moments are spins alone, and a site's is that within a sphere whose radius is about 0.4 of its atom's shortest bond.", "A label such as V1 counts that element's sites, in the structure's order.", "In our tests on oxides, the gap in r²SCAN with a U missed measured ones by 0.5 eV on average, and was about as often too wide as too narrow."], "caution": "Some of these results are doubtful; see the notes after them.", "structure": {"cell": {"a": 6.347, "b": 7.905, "c": 9.33, "alpha": 105.43, "beta": 108.62, "gamma": 101.25}, "sites": [["Mg", "1a", 0, 0, 0], ["Mg", "2i", 0.2797, 0.8109, 0.2894], ["V", "2i", 0.0467, 0.7152, 0.5223], ["V", "2i", 0.3894, 0.4632, 0.1156], ["P", "2i", 0.0869, 0.5903, 0.8335], ["P", "2i", 0.2274, 0.1442, 0.7694], ["P", "2i", 0.3932, 0.2303, 0.3666], ["O", "2i", 0.0144, 0.1811, 0.66], ["O", "2i", 0.0623, 0.541, 0.654], ["O", "2i", 0.1036, 0.7849, 0.9139], ["O", "2i", 0.1238, 0.5427, 0.1636], ["O", "2i", 0.2131, 0.9441, 0.7078], ["O", "2i", 0.2286, 0.1998, 0.9427], ["O", "2i", 0.2438, 0.2797, 0.4609], ["O", "2i", 0.2683, 0.0377, 0.235], ["O", "2i", 0.3079, 0.5401, 0.9191], ["O", "2i", 0.3743, 0.7685, 0.5072], ["O", "2i", 0.4509, 0.3671, 0.2858], ["O", "2i", 0.4571, 0.2622, 0.771]], "relaxed_in": "r²SCAN+U (U = 1 eV on V)", "starting_structure": "a calculated one from the Materials Project"}, "values": {"magnetic_order": "antiferromagnetic", "kind_of_order_is_decided_in_this_method": true, "net_moment_μB_per_formula_unit": 0.0, "site_moments_μB": {"V1": [1.51, -1.51], "V2": [1.5, -1.5]}, "list_of_orders": [{"order": "the ground state's order (spins opposed in all of the V2–V2 pairs at 3.08 Å, none of the V1–V1 pairs at 3.23 Å, all of the V1–V2 pairs at 4.28 Å and all of the V1–V1 pairs at 4.76 Å)", "energy_meV_per_magnetic_atom": -8.3}, {"order": "spins opposed in all of the V2–V2 pairs at 3.08 Å, none of the V1–V1 pairs at 3.23 Å, all of the V1–V2 pairs at 4.28 Å and none of the V1–V1 pairs at 4.76 Å", "energy_meV_per_magnetic_atom": -7.9}, {"order": "spins opposed in all of the V2–V2 pairs at 3.08 Å, none of the V1–V1 pairs at 3.23 Å, none of the V1–V2 pairs at 4.28 Å and none of the V1–V1 pairs at 4.76 Å", "energy_meV_per_magnetic_atom": -7.4}, {"order": "parallel spins", "energy_meV_per_magnetic_atom": 0}]}, "ground_state": {"method": "r²SCAN+U", "program": "dft", "energy_above_hull_meV_per_atom": 0}, "notes_on_the_results": {"notes": ["By their coarse meshes of k-points, the list's energies can be several meV off.", "Spins are opposed in all of the V2–V2 pairs at 3.04 Å and in none of the V1–V1 pairs at 3.23 Å.", "This is the lowest state found from 35 collinear starts. The list's distances and energies, per V, are from rougher runs with fewer k-points, on the structure relaxed from parallel spins. With the two compared states relaxed and with the full k-points, this state lies 9.7 meV per V below parallel spins. The list leaves out further states, from −7.1 up.", "The electrons with a U may settle in several states, and this is the lowest that a search found in this cell."]}}